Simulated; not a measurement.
{"formula": "C12H10Cl2HgN2O4", "space_group": "P-1", "property": "orbital make-up of the electronic states", "method": {"name": "r²SCAN+rVV10, with Löwdin's projections of the states", "program": "our DFT code", "known_error": "In our tests on 61 crystals, our DFT code and VASP agreed within 0.05 eV on a centre and 1 point on a share nine times in ten, but another choice of orbitals often changes a share by 10 to 60% of itself, and typically moves a centre by 0.1 eV, or by 0.3 for an early metal's d and 0.7 for a metal's p."}, "notes": ["Our DFT code projects the states on free atoms' orbitals, made orthogonal by Löwdin's method, and our own script averages over energy, so counts and shares are approximate.", "A shell's centre is the mean energy of the middle 80% of its filled states, over all its element's atoms, and its marks are the means around their 10% and 90% points. Its count includes its share of the bonds, so a formally empty shell has one too.", "Energies are from the valence-band top, and states are counted down to −12 eV, or −17 for Hg 5d. A shell may have gaps between its marks, so its centre is a mean and needn't be a level. Weight in a distant band can pull a mark far out, and the centre too.", "The shares of the highest filled and the lowest empty state are means over any states that are degenerate with them. Those within 0.3 eV can differ, since a flatter band nearby can outweigh that state.", "The rest of the states lies in shells that aren't named, such as most elements' outer s, or in no orbital, as between the atoms. Most metals' empty p shells aren't projected on, so their neighbours' counts and shares take in part of that weight.", "These states are calculated without spin–orbit coupling, which would split Hg 5d.", "The remaining notes are on the crystal's structure and ground state.", "The gap in r²SCAN+rVV10 is typically 20 to 30% too narrow, by our tests."], "caution": "Some of these results are doubtful; see the notes after them.", "structure": {"cell": {"a": 3.726, "b": 6.483, "c": 14.311, "alpha": 98.81, "beta": 96.02, "gamma": 96.58}, "sites": [["N", "2i", 0.063, 0.22, 0.1547], ["H", "2i", 0.0647, 0.5219, 0.4089], ["H", "2i", 0.1355, 0.5282, 0.8958], ["H", "2i", 0.1411, 0.3217, 0.7345], ["H", "2i", 0.2606, -0.0189, 0.2154], ["H", "2i", 0.388, 0.1484, 0.536], ["Hg", "1a", 0, 0, 0], ["C", "2i", 0.0641, 0.4381, 0.3373], ["C", "2i", 0.0455, 0.5891, 0.8322], ["C", "2i", 0.0484, 0.475, 0.7417], ["C", "2i", 0.1728, 0.1354, 0.2299], ["C", "2i", 0.1786, 0.2391, 0.3228], ["C", "2i", 0.3113, 0.1338, 0.4012], ["O", "2i", 0.2777, 0.2293, 0.4871], ["O", "2i", 0.4463, 0.9683, 0.386], ["Cl", "2i", 0.4667, 0.7672, 0.0681]], "relaxed_in": "r²SCAN+rVV10", "starting_structure": "a measured one from the Crystallography Open Database"}, "values": {"filled_shells": {"N 2p": {"electrons_per_atom": 3.4, "centre_eV": -4.35, "lower_mark_eV": -8.7, "upper_mark_eV": -1.1}, "H 1s": {"electrons_per_atom": 0.6, "centre_eV": -6.48, "lower_mark_eV": -10.6, "upper_mark_eV": -3.7}, "Hg 5d": {"electrons_per_atom": 10.0, "centre_eV": -4.98, "lower_mark_eV": -5.7, "upper_mark_eV": -2.9}, "C 2p": {"electrons_per_atom": 2.5, "centre_eV": -5.52, "lower_mark_eV": -9.9, "upper_mark_eV": -1.8}, "O 2p": {"electrons_per_atom": 4.5, "centre_eV": -4.87, "lower_mark_eV": -8.9, "upper_mark_eV": -2.2}, "Cl 3p": {"electrons_per_atom": 5.6, "centre_eV": -1.41, "lower_mark_eV": -3.8, "upper_mark_eV": -0.3}}, "shares_within_0.3_eV_of_the_valence_band_top_percent": {"Cl 3p": 59, "Hg 5d": 15, "N 2p": 15, "C 2p": 5, "H 1s": 1, "the rest": 5}, "shares_within_0.3_eV_of_the_conduction_band_bottom_percent": {"C 2p": 75, "O 2p": 17, "N 2p": 3, "the rest": 4}, "shares_of_the_highest_filled_state_percent": {"Cl 3p": 87, "Hg 5d": 12}, "shares_of_the_lowest_empty_state_percent": {"C 2p": 77, "O 2p": 17, "N 2p": 3, "the rest": 3}}, "ground_state": {"method": "r²SCAN+rVV10", "program": "our DFT code", "energy_above_hull_meV_per_atom": 214, "magnetic_order": "none"}, "notes_on_the_results": {"notes": ["What a shell has below the lowest energy that is counted, as in the 2s bands of N, O and F, is left out, so its count can be short. That limit may run through a band here, so the marks and centres of H 1s may depend on it.", "The remaining notes are on the crystal's structure and ground state.", "Its volume ends 7% smaller than in the measured structure from which it began. The calculation leaves out thermal and zero-point expansion."]}, "run_times": {"this_property": ["Our DFT code, r²SCAN+rVV10 single point with density of states (31 atoms, 84 k-points, 540-point k-mesh for the density of states): 62 s on 16 vCPUs (AMD EPYC)."]}}